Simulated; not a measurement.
{"material": "P3₁21 GeO₂(10-11) on Im-3m Fe(110)", "what": "A dielectric film's permittivity, and the inverse capacitance of its ideal interface, calculated in r²SCAN+rVV10", "check_against_measurements": "The interface capacitance from this method failed its check against measurements, so it is only an ideal, abrupt interface's and shouldn't be taken for a real device's. On six measured capacitors it did worse than guessing, being about 60 m²/F too low for two of amorphous Al₂O₃, for which sapphire stood in, and from 7 too low to 9 too high for the others. The permittivities were far better than guessing, but also missed the bars that were set beforehand: the static one through a few crystals with soft modes, and the electronic one narrowly.", "cell": {"method": "Both lattices are from r²SCAN+rVV10 in VASP, and the electrode is strained to fit the film. This is the pair's smallest fit, whose faces needn't be those that would grow. The learned potential PET-MAD, with D3's dispersion, relaxed 32 placings and chose the endings and how the two lie. The potential has no spin, so it held the electrode rigid, with stand-ins for any Fe or Co. r²SCAN+rVV10 in our DFT code then relaxed the stack to 0.01 eV/Å, within any symmetry that it nearly had, and with the electrode's last 3 Å held where that potential left it. In DFT the electrode started as a ferromagnet. It wasn't searched for unstable modes, and nothing tests whether the two would react.", "film": {"bulk_lattice_lengths_A": [4.927, 4.927, 5.651], "atoms": 63, "thickness_between_outer_atoms_A": 22.8, "plane_at_the_interface_before_relaxing": "1 O"}, "electrode": {"bulk_lattice_lengths_A": [2.855, 2.855, 2.855], "atoms": 30, "thickness_between_outer_atoms_A": 8.2, "plane_at_the_interface_before_relaxing": "6 Fe", "strain_in_the_plane": "+1.3% and −0.4%"}, "shortest_distance_across": "1.99 Å, from the electrode's Fe to the film's O"}, "definitions": "The permittivity is along the film's normal. For a film of thickness t, 1/C per area is t/(ε ε₀) plus this one interface's inverse capacitance, and a capacitor's other interface adds its own. t counts from where the film would begin if all its atoms had the density of its middle, and each Å by which that plane is moved into the film adds 11.29/ε m²/F. A negative value only means that the film acts thinner than t. The added oxide thickness is the same quantity in Å of SiO₂. The electrode's imperfect screening is included. A small part of that, the Fermi level's rise within its bands, was worked out from its levels outside the program. Here t counts from 0.96 Å above the electrode's highest atom. Our DFT code's own output counts t from the input's dielectric_boundary, midway between the two sides, and lacks that small part, so it prints another value.", "with_relaxed_ions": {"method": "r²SCAN+rVV10, on 6×4 k-points with 0.15 eV of Gaussian smearing. A charged sheet over the film draws in 3×10¹² electrons per cm², and the values come from a straight line through the potential's change in the film. The ions relax in its field, at 0 K, with the film free along its normal and in shear but clamped in its plane. Constant forces cancel those that the first relaxation left.", "program": "Our DFT code (PAW, 500 eV)", "known_error": "The permittivity was a median of 4% from measurements at room temperature, on 39 crystals, but four of the five measured above 30 came out 18 to 110% too high. The inverse capacitance failed its check, and in trials on about 40 stacks a thicker film, a tighter relaxation or an electrode's finer k-mesh moved it by up to 0.8 m²/F, but for one that then fell into another structure.", "warnings": ["Some of these results are doubtful; see the notes after them."], "why_null": "The film is too thin or uneven for one permittivity, which varies by 3% in its middle.", "moment_of_the_cell_bohr_magnetons": 82.5, "errors_from_the_lines_bend_and_any_leak_alone": {"permittivity": 0.2, "inverse_capacitance_m2_per_F": 0.6}, "static_permittivity": null, "inverse_interface_capacitance_m2_per_F": -1.1, "added_oxide_thickness_A": -0.4, "notes_on_the_results": {"warnings": ["The gate stack's results may be far off because 0.5% of the carriers leaked into the film. Try fewer carriers or a smaller smearing width. If the film atoms closest to the channel are conducting, move dielectric_boundary past them.", "The gate stack's results may be inaccurate because the permittivity varies by 3.0% near the middle of the film. Use a thicker film of one material."]}}, "with_frozen_ions": {"method": "r²SCAN+rVV10, on 6×4 k-points with 0.15 eV of Gaussian smearing. A charged sheet over the film draws in 3×10¹² electrons per cm², and the values come from a straight line through the potential's change in the film. The ions are frozen.", "program": "Our DFT code (PAW, 500 eV)", "known_error": "The permittivity was 5% too high on average, against 36 measured crystals. This inverse capacitance wasn't compared with measurements. A k-mesh twice as fine moved it by up to 0.3 m²/F on ten electrodes. VASP repeated it within 0.5 on five of the six stacks that had a value in both codes.", "warnings": ["Some of these results are doubtful; see the notes after them."], "moment_of_the_cell_bohr_magnetons": 82.5, "errors_from_the_lines_bend_and_any_leak_alone": {"permittivity": 0.03, "inverse_capacitance_m2_per_F": 0.4}, "electronic_permittivity": 3.05, "inverse_interface_capacitance_m2_per_F": -3.2, "added_oxide_thickness_A": -1.1, "notes_on_the_results": {"warnings": ["The gate stack's results may be far off because 0.5% of the carriers leaked into the film. Try fewer carriers or a smaller smearing width. If the film atoms closest to the channel are conducting, move dielectric_boundary past them."]}}, "bulk_crystal": {"method": "The dielectric response of the film's bulk crystal in r²SCAN+rVV10, along the film's normal, at 0 K and in a fixed cell", "program": "our DFT code", "known_error": "Against measurements, the electronic value was 5% too high on average (41 crystals). The static one was a median of 5% off (43), but up to 60% too high where a mode is soft, and over three times too high in rutile.", "pressure_at_this_lattice_GPa": -0.1, "static_permittivity": 6.07, "electronic_permittivity": 3.02}, "structure": {"about": "As relaxed above. The first 63 atoms are the film's.", "cell_in_the_plane_A": [[4.927, 0.0], [-2.464, 7.081]], "symbols": "O O Ge O Ge O Ge O O O O Ge O Ge O Ge O O O O Ge O Ge O Ge O O O O Ge O Ge O Ge O O O O Ge O Ge O Ge O O O O Ge O Ge O Ge O O O O Ge O Ge O Ge O O Fe Fe Fe Fe Fe Fe Fe Fe Fe Fe Fe Fe Fe Fe Fe Fe Fe Fe Fe Fe Fe Fe Fe Fe Fe Fe Fe Fe Fe Fe", "positions_A": "1.49 6.40 38.27; 1.88 1.44 37.70; -1.12 4.50 36.38; -0.29 3.20 37.14; 2.96 0.09 37.23; 2.13 4.20 36.52; 1.31 2.66 36.66; -0.68 6.13 36.21; 3.64 0.85 35.71; 1.23 2.19 34.94; -0.84 4.13 34.39; 3.42 0.19 34.14; 1.82 5.74 33.91; 0.14 2.71 33.73; -0.60 6.95 33.40; -1.50 5.48 33.34; 4.01 1.49 33.09; 1.06 3.28 32.37; -1.39 4.80 31.74; 1.60 6.63 30.94; 0.94 2.68 30.72; 1.77 1.15 30.51; 2.57 5.29 30.36; -0.69 2.40 30.20; 3.42 0.87 30.00; 1.57 3.99 29.76; -1.30 5.70 29.05; 3.59 0.35 28.34; 1.60 2.10 27.54; -1.49 5.21 27.37; -0.68 3.69 27.08; 2.59 0.77 26.98; 1.79 4.96 26.88; 0.98 3.43 26.60; -0.87 6.53 26.42; 3.63 1.18 25.65; 1.17 2.95 24.93; -0.86 4.67 24.13; 3.45 0.69 23.97; 1.80 6.25 23.69; 0.14 3.35 23.59; 1.80 0.44 23.48; -1.48 6.00 23.19; 4.07 2.02 23.04; 1.15 3.76 22.23; -1.30 5.53 21.51; 4.01 0.14 20.82; 0.94 3.26 20.56; 1.74 1.73 20.30; 2.54 5.92 20.21; -0.72 2.99 20.11; 3.40 1.46 19.86; 1.57 4.59 19.63; -1.47 6.41 18.81; 3.59 0.88 18.22; 1.70 2.77 17.35; -1.43 5.76 17.20; -0.41 4.36 17.25; 2.68 1.43 16.84; 2.03 5.40 16.29; 0.92 3.87 16.15; 1.67 0.06 16.23; 3.77 1.68 15.49; -0.30 5.07 6.00; 0.52 6.25 8.01; -0.30 5.07 10.01; 0.52 6.26 12.00; -0.28 5.02 13.89; 2.16 5.07 6.00; -1.95 6.25 8.01; 2.16 5.08 10.01; -1.95 6.26 12.04; 2.17 5.14 14.15; 3.80 0.35 6.00; -0.30 1.53 8.01; 3.80 0.35 10.01; -0.31 1.54 12.02; 3.80 0.36 14.00; 2.98 2.71 6.00; -1.12 3.89 8.01; 2.97 2.70 10.02; -1.15 3.89 11.99; 2.92 2.79 14.02; 1.34 0.35 6.00; 2.16 1.53 8.01; 1.34 0.35 10.02; 2.14 1.52 12.05; 1.33 0.30 14.13; 0.52 2.71 6.00; 1.34 3.89 8.01; 0.51 2.71 10.02; 1.34 3.90 12.03; 0.49 2.72 14.04"}, "run_times": ["structure search with the learned potential PET-MAD and D3 (93 atoms): 303 s on 16 vCPUs (AMD EPYC).", "r²SCAN+rVV10 relaxation of the stack in our DFT code (93 atoms): 1,021 s on 16 vCPUs (AMD EPYC).", "r²SCAN+rVV10 gating of the stack with frozen ions in our DFT code (93 atoms): 773 s on 32 vCPUs (AMD EPYC).", "r²SCAN+rVV10 gating of the stack in our DFT code, with no result: 1,130 s on 60 vCPUs (AMD EPYC).", "r²SCAN+rVV10 gating of the stack with relaxed ions in our DFT code (93 atoms): 1,595 s on 60 vCPUs (AMD EPYC).", "r²SCAN+rVV10 dielectric response of the bulk crystal in our DFT code (9 atoms): 50 s on 16 vCPUs (AMD EPYC)."]}